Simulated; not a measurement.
{"title": "On NiF₂(110), one Ni atom takes 2 CH₃ in exchange for the surface's halide", "sort": "ligand exchange", "process": "A model of a step in thermal atomic layer etching. Materials and reagents are varied systematically, so this pair needn't be a known or workable etch.", "surface": "NiF₂(110). The reacting atom is one of the top Ni atoms, chosen for its low coordination. It starts with 5 F as neighbours, of which no F is terminal.", "notation": "Each energy is that of its equation's right side less the left, so it's negative where energy is released. What isn't in square brackets is a gas.", "series": [{"series": "On fluorides and fluorinated surfaces, a metal atom takes 2 CH₃ in exchange for the surface's halide", "what_changes": "the surface", "here": "NiF₂(110)"}, {"series": "On the (110) face of a rutile difluoride, a metal atom takes 2 CH₃ in exchange for the surface's halide", "what_changes": "the compound", "here": "NiF₂"}, {"series": "On NiF₂(110), one Ni atom takes 2 of an anionic ligand in exchange for the surface's halide", "what_changes": "the ligand", "here": "CH₃"}, {"series": "On NiF₂(110), one Ni atom takes one CH₃ after another", "what_changes": "their number", "here": 2}, {"series": "On fluorides and fluorinated surfaces, a metal atom takes as many CH₃ as its valence", "what_changes": "the surface", "here": "NiF₂(110)"}], "method": {"slab": "The slab was cut from the crystal, at r²SCAN+rVV10's lattice, as a stoichiometric and nonpolar one whose ending the learned potential PET-MAD chose. Both its sides were relaxed in r²SCAN+rVV10 before its lowest atoms were held. Its ions start in high spin, in an antiferromagnetic order. The searches for lower electronic states keep that order, and no Hubbard U is used. For this record DFT relaxed all but the 30 held atoms of the slab's 108 (Ni₃₆F₇₂), in a periodic cell of 11.26 by 11.26 Å at 109° (1.20 nm²) that is 30 Å high.", "dft": "Plane-wave PAW DFT in our DFT code, with a cutoff of 570 eV (around which the plane waves fade out), the Γ point alone, Gaussian smearing of 0.02 eV and a dipole correction. Each gas is one molecule in a box, at the same cutoff. Structures were converged on r²SCAN+rVV10's own forces, to 0.03 eV/Å unless a doubt says otherwise, by our optimiser, in which a learned potential only chooses the next point. Each energy is then a single point with a search for lower electronic states, magnetic ones included. The values in HSE06-D3(BJ), rev-vdW-DF2, RPBE and ωB97M-V are such single points on r²SCAN+rVV10's structures, and not those methods' own minima or saddles. RPBE has no dispersion term, so can put a state that dispersion binds, as it does a large adsorbed molecule, far too high.", "search": "Each changed surface was searched with the potential PET-MAD-S 1.6, learned from r²SCAN without spin, with D3(BJ) added, in 288 to 576 relaxations from random starts, short hot dynamics, ligands placed anew and hops of anions. That potential was shown Mg in place of Ni, and Zn for the reacting atom, and in a second search Ni itself there, for low spin. The lowest forms were then annealed and ranked again by a second learned potential, for further starts. Only forms in which every ligand is whole and bonded to the reacting atom, and no other metal atom has moved by over 1.6 Å, were counted. Those counts include a deeper search, from new starts and with more moves of anions, for the surface with 2 CH₃ on its Ni atom and 2 F fewer and the surface without its Ni atom and 2 F. The vacancy was also searched without the limit on moves. More starts were then made from these states' forms and their relatives' (with other ligands, or more or fewer, on this slab or a like one), and most were first relaxed and ranked with a second learned potential. Such a start led DFT to the given form of [the surface without its Ni atom and 2 F]. This record's counts and times leave out that ranking, and the starts that weren't kept. Molecules' shapes and spins were searched with the learned potential OrbMol-v2. DFT relaxed the lowest one or few of each, and its own lowest is given. A lower form may exist.", "crystal": "The bulk crystal is NiF₂ in the space group P4_2/mnm, relaxed in r²SCAN+rVV10, with a 5×5×7 mesh of k-points. It starts as an antiferromagnet, and its largest moment in μB ends at 1.8 in HSE06-D3(BJ), 1.6 in RPBE, 1.6 in rev-vdW-DF2, 1.7 in r²SCAN+rVV10 and 1.8 in ωB97M-V."}, "known_errors": ["This sort missed our check against the temperatures at which chlorosilanes and TiCl₄ begin to etch fluoride powders, which tests only an order. Over 17 cases, the energy of an atom's whole removal from one flat face in r²SCAN+rVV10 put 28 of 38 like pairs (74%) in the measured order, where the mark was 75% and chance gives 50%. Those cases rest on seven slabs, and no other ligand or sort of surface was tested.", "A search with twice the effort and another seed led DFT to a form of one of the changed surfaces over 0.1 eV lower in 11 of 46 repeated cases (by up to 1.33 eV). Those repeats were made without any deeper search. On halides, slabs with 1.5 to 2.1 times the atoms changed 12 cases' energies by 0.076 eV on average (2.1% of their mean size), and by at most 0.22. VASP, on the same structures and where it found the same total moments, changed 26 cases' energies by 0.035 eV on average (1.3% of their mean size), and by at most 0.18. A finer k-mesh changed 24 cases' energies by 0.007 eV on average (0.2% of their mean size), and by at most 0.08.", "With two or more ligands on the atom, one search alone can miss a far lower form. ", "Molecules and crystals passed our check of the changes between like cases, against measured or tabulated enthalpies, which include the vibrations that these energies lack. r²SCAN+rVV10's mean errors, with their shares of the enthalpies' mean size, were 0.17 eV (5%) for 19 sublimations of halides, 0.10 eV (9%) for 13 gaseous dimers and adducts, 0.31 eV (33%) for 9 gas reactions that each exchange two to four F for Cl (half of it from InF₃ alone) and 0.33 eV (35%) for 4 reactions that form gaseous acetylacetonates. In the first two groups its values mostly lie above the enthalpies. On r²SCAN+rVV10's structures the four shares were 4, 8, 50 and 52% in HSE06-D3(BJ); 11, 10, 39 and 46% in rev-vdW-DF2; 43, 42, 41 and 53% in RPBE; 4, 5, 35 and 24% in ωB97M-V.", "Energies are electronic ones, extrapolated to no smearing, with no zero-point, thermal or entropy terms and no spin–orbit coupling. They hold for this slab and coverage, and the slab's size wasn't varied for this case.", "These are differences between minima. No barrier was calculated, nor any decomposition of the ligands, and each gas is the one written molecule, though some would condense or form larger ones."], "doubts": ["Some of these results are doubtful; see the notes after them."], "values": [{"quantity": "energy to take up the last ligand from its acid", "definition": "[the surface with 1 CH₃ on its Ni atom and 1 F fewer] + CH₄ → [the surface with 2 CH₃ on its Ni atom and 2 F fewer] + HF", "eV": {"r²SCAN+rVV10": 2.26, "HSE06-D3(BJ)": 2.95, "rev-vdW-DF2": 1.01, "RPBE": 1.52, "ωB97M-V": 3.22}, "agreement": "The 4 methods with dispersion agree on the sign, and span 2.21 eV, or 98% of r²SCAN+rVV10's value. RPBE, without dispersion, has the same sign as r²SCAN+rVV10."}, {"quantity": "energy for the atom to leave with its ligands", "definition": "[the surface with 2 CH₃ on its Ni atom and 2 F fewer] → [the surface without its Ni atom and 2 F] + Ni(CH₃)₂", "eV": {"r²SCAN+rVV10": 3.42, "HSE06-D3(BJ)": 2.43, "rev-vdW-DF2": 2.92, "RPBE": 1.11, "ωB97M-V": 2.66}, "agreement": "The 4 methods with dispersion agree on the sign, and span 0.99 eV, or 29% of r²SCAN+rVV10's value. RPBE, without dispersion, has the same sign as r²SCAN+rVV10."}, {"quantity": "energy for the atom to leave as its plain halide", "definition": "[the starting surface] → [the surface without its Ni atom and 2 F] + NiF₂", "eV": {"r²SCAN+rVV10": 5.49, "HSE06-D3(BJ)": 5.05, "rev-vdW-DF2": 3.97, "RPBE": 2.62, "ωB97M-V": 5.47}, "agreement": "The 4 methods with dispersion agree on the sign, and span 1.52 eV, or 28% of r²SCAN+rVV10's value. RPBE, without dispersion, has the same sign as r²SCAN+rVV10."}, {"quantity": "energy of the whole removal from this site", "definition": "[the starting surface] + 2 CH₄ → [the surface without its Ni atom and 2 F] + Ni(CH₃)₂ + 2 HF", "eV": {"r²SCAN+rVV10": 8.0, "HSE06-D3(BJ)": 7.69, "rev-vdW-DF2": 5.76, "RPBE": 4.64, "ωB97M-V": 8.21}, "agreement": "The 4 methods with dispersion agree on the sign, and span 2.45 eV, or 31% of r²SCAN+rVV10's value. RPBE, without dispersion, has the same sign as r²SCAN+rVV10."}, {"quantity": "energy of the vacancy's healing", "definition": "[the surface without its Ni atom and 2 F] → [the surface without its Ni atom and 2 F, with its other metal atoms free to change sites]", "eV": {"HSE06-D3(BJ)": -0.96, "rev-vdW-DF2": -0.67, "RPBE": -0.61, "ωB97M-V": -1.03}}, {"quantity": "energy of the whole removal from the bulk crystal", "definition": "[one Ni atom's share of the bulk crystal] + 2 CH₄ → Ni(CH₃)₂ + 2 HF", "eV": {"r²SCAN+rVV10": 6.04, "HSE06-D3(BJ)": 5.87, "rev-vdW-DF2": 4.24, "RPBE": 3.54, "ωB97M-V": 6.21}, "agreement": "The 4 methods with dispersion agree on the sign, and span 1.97 eV, or 33% of r²SCAN+rVV10's value. RPBE, without dispersion, has the same sign as r²SCAN+rVV10."}, {"quantity": "energy to take up the last ligand from another reagent", "definition": "[the surface with 1 CH₃ on its Ni atom and 1 F fewer] + Al(CH₃)₃ → [the surface with 2 CH₃ on its Ni atom and 2 F fewer] + AlF(CH₃)₂", "eV": {"r²SCAN+rVV10": 0.09, "HSE06-D3(BJ)": 0.91, "rev-vdW-DF2": -1.09, "RPBE": -0.54, "ωB97M-V": 1.1}, "agreement": "The 4 methods with dispersion disagree on the sign, and span 2.19 eV. RPBE, without dispersion, has the opposite sign to r²SCAN+rVV10."}, {"quantity": "energy of the whole removal from this site by that reagent", "definition": "[the starting surface] + 2 Al(CH₃)₃ → [the surface without its Ni atom and 2 F] + Ni(CH₃)₂ + 2 AlF(CH₃)₂", "eV": {"r²SCAN+rVV10": 3.66, "HSE06-D3(BJ)": 3.61, "rev-vdW-DF2": 1.55, "RPBE": 0.52, "ωB97M-V": 3.98}, "agreement": "The 4 methods with dispersion agree on the sign, and span 2.43 eV, or 66% of r²SCAN+rVV10's value. RPBE, without dispersion, has the same sign as r²SCAN+rVV10."}], "notes": ["For Ni(CH₃)₂, a form whose total moment is 2 μB larger lies only 0.15 eV higher in r²SCAN+rVV10. The other methods didn't calculate it.", "The energies of leaving and removal are to the vacancy at the atom's own site. Adding the energy of healing gives them once its neighbours have moved.", "HSE06-D3(BJ)'s values are less sure, since the program warned of the surface with 2 CH₃ on its Ni atom and 2 F fewer and the surface without its Ni atom and 2 F (dispersion reference change)."], "states": {"about": "All of these are r²SCAN+rVV10's, unless a key names another method. An atom's number is its place in the cell, and a bonded neighbour is any atom within about 1.3 times the sum of the covalent radii. Atoms' moments are Hirshfeld's. A slab's gap and edges are those of the whole thin slab at its k-points, surface states and underside included, so they aren't the material's own. Where a molecule has no bound empty level, its LUMO is a state of its box. The dipole is the whole cell's, and is positive where its positive end is on top. Numbers differ from state to state. Positions are those of the reacting atom, its ligands and their bonded neighbours, or of the atoms around a vacancy, with the vacuum along +z.", "each": [{"state": "the starting surface", "formula": "Ni₃₆F₇₂", "bonded_neighbours_Å": {"Ni36": "F79 1.94, F92 1.97, F89 1.97, F96 1.97, F82 1.97"}, "bonds_that_tie_it_to_the_surface_Å": {"Ni36": [1.94, 1.97, 1.97, 1.97, 1.97]}, "bader_charges_e": {"Ni36": 1.47}, "moments_muB": {"cell": 0.0, "Ni36": 1.75, "sizes on the other Ni": "1.72 to 1.75"}, "gap_eV": {"r²SCAN+rVV10": 1.68, "HSE06-D3(BJ)": 4.32}, "band_edges_from_the_vacuum_eV": {"r²SCAN+rVV10": {"highest_filled": -7.09, "lowest_empty": -5.41}, "HSE06-D3(BJ)": {"highest_filled": -8.61, "lowest_empty": -4.3}}, "dipole_e_Å": 0.01, "positions_Å": "Ni36 -0.57 4.46 13.76; F79 -0.59 4.43 11.82; F82 -2.53 4.34 13.92; F89 1.39 4.58 13.86; F92 -1.09 6.36 13.86; F96 -0.04 2.57 13.92"}, {"state": "the surface with 1 CH₃ on its Ni atom and 1 F fewer", "formula": "Ni₃₆CH₃F₇₁", "other_starts_relaxed_by_dft_lie_higher_by_eV": [0.44, 0.51, 0.94, 0.94, 1.01, 1.08], "bonded_neighbours_Å": {"Ni36": "F79 1.96, F89 1.98, F92 2.02, F82 2.05, C108 2.09"}, "bonds_that_tie_it_to_the_surface_Å": {"Ni36": [1.96, 1.98, 2.02, 2.05]}, "ligands'_bonds_to_metal_atoms_Å": ["CH₃: C108–Ni35 2.09, C108–Ni36 2.09"], "rise_from_its_starting_place_Å": 0.03, "bader_charges_e": {"Ni36": 1.33, "C108": -0.49, "sum over the ligands": -0.38}, "moments_muB": {"cell": 0.0, "Ni36": 1.7, "sizes on the other Ni": "1.70 to 1.76"}, "gap_eV": {"r²SCAN+rVV10": 1.64, "HSE06-D3(BJ)": 4.32}, "dipole_e_Å": 0.18}, {"state": "the surface with 2 CH₃ on its Ni atom and 2 F fewer", "formula": "Ni₃₆C₂H₆F₇₀", "other_starts_relaxed_by_dft_lie_higher_by_eV": [0.0, 0.68, 0.68, 0.98, 1.19, 1.26, 1.26, 1.6, 2.78], "bonded_neighbours_Å": {"Ni36": "C111 1.89, C107 1.89, F92 1.97, F79 2.04"}, "bonds_that_tie_it_to_the_surface_Å": {"Ni36": [1.97, 2.04]}, "ligands'_bonds_to_metal_atoms_Å": ["CH₃: C107–Ni36 1.89", "CH₃: C111–Ni35 2.12, C111–Ni36 1.89"], "rise_from_its_starting_place_Å": 0.11, "bader_charges_e": {"Ni36": 0.77, "C107": -0.16, "C111": -0.35, "sum over the ligands": -0.21}, "moments_muB": {"cell": -2.0, "Ni36": 0.13, "sizes on the other Ni": "1.55 to 1.75"}, "gap_eV": {"r²SCAN+rVV10": 1.42, "HSE06-D3(BJ)": 3.17}, "band_edges_from_the_vacuum_eV": {"r²SCAN+rVV10": {"highest_filled": -6.78, "lowest_empty": -5.36}, "HSE06-D3(BJ)": {"highest_filled": -7.69, "lowest_empty": -4.52}}, "dipole_e_Å": 0.14, "positions_Å": "Ni35 2.17 3.66 13.61; Ni36 -0.12 4.61 13.87; F79 -0.52 4.46 11.88; F92 -1.05 6.34 13.75; C107 0.04 4.78 15.75; H108 -0.90 4.35 16.09; H109 0.89 4.27 16.21; H110 0.09 5.85 15.93; C111 0.30 2.77 14.09; H112 0.00 2.31 13.13; H113 1.24 2.25 14.41; H114 -0.35 2.55 14.93"}, {"state": "CH₄", "formula": "CH₄", "bonded_neighbours_Å": {"H1": "C2 1.09"}, "bader_charges_e": {"H1": -0.01, "C2": 0.02}}, {"state": "HF", "formula": "HF", "bonded_neighbours_Å": {"H1": "F2 0.92"}, "bader_charges_e": {"H1": 0.72, "F2": -0.72}}, {"state": "the surface without its Ni atom and 2 F", "formula": "Ni₃₅F₇₀", "other_starts_relaxed_by_dft_lie_higher_by_eV": [0.14, 0.14, 0.57], "bonded_neighbours_Å": {"F78": "Ni16 1.91, Ni18 1.91", "F91": "Ni27 1.89, Ni30 1.90", "F88": "Ni25 1.89, Ni35 1.90", "F81": "Ni21 1.89, Ni30 1.90", "F95": "Ni19 1.89, Ni35 1.90", "Ni27": "F91 1.89, F98 1.91, F92 1.96, F89 2.01, F90 2.06", "Ni25": "F88 1.89, F97 1.91, F86 1.96, F89 2.01, F87 2.06", "Ni21": "F81 1.89, F96 1.91, F83 1.96, F80 2.01, F82 2.06"}, "moments_muB": {"cell": -2.0, "sizes on the other Ni": "1.72 to 1.76"}, "gap_eV": {"r²SCAN+rVV10": 1.38, "HSE06-D3(BJ)": 4.0}, "dipole_e_Å": 0.45, "positions_Å": "Ni21 -3.81 2.78 13.78; Ni25 2.66 6.13 13.78; Ni27 -0.04 8.06 13.78; F78 -0.59 4.43 11.79; F81 -2.70 4.29 13.97; F88 1.55 4.61 13.94; F91 -1.11 6.51 13.94; F95 -0.04 2.39 13.97"}, {"state": "Ni(CH₃)₂", "formula": "NiC₂H₆", "other_starts_relaxed_by_dft_lie_higher_by_eV": [0.15], "bonded_neighbours_Å": {"Ni1": "C2 1.81, C6 1.81"}, "bader_charges_e": {"Ni1": 0.37, "C2": -0.18, "C6": -0.18}, "homo_lumo_gap_eV": {"r²SCAN+rVV10": 1.86, "HSE06-D3(BJ)": 3.78}, "positions_Å": "Ni1 8.78 7.09 8.49; C2 8.31 8.09 7.06; H3 8.69 7.45 6.24; H4 7.23 8.21 6.97; H5 8.82 9.06 7.04; C6 8.25 7.99 9.97; H7 8.59 7.29 10.75; H8 8.76 8.95 10.08; H9 7.17 8.11 10.02"}, {"state": "NiF₂", "formula": "NiF₂", "bonded_neighbours_Å": {"Ni1": "F3 1.70, F2 1.70"}, "bader_charges_e": {"Ni1": 1.26, "F3": -0.63}, "moments_muB": {"molecule": 2.0, "Ni1": 1.64, "F2": 0.18, "F3": 0.18}}, {"state": "the surface without its Ni atom and 2 F, with its other metal atoms free to change sites", "formula": "Ni₃₅F₇₀", "other_starts_relaxed_by_dft_lie_higher_by_eV": [0.0], "bonded_neighbours_Å": {"Ni27": "F91 1.92, F78 1.94, F81 1.98, F99 1.99, F97 2.00", "F78": "Ni27 1.94, Ni16 2.00, Ni18 2.00", "F91": "Ni27 1.92, Ni30 1.92", "F81": "Ni30 1.97, Ni27 1.98, Ni21 2.00", "Ni35": "F74 1.94, F85 1.96, F99 1.96, F93 1.99, F97 1.99", "Ni19": "F95 1.92, F98 1.96, F80 2.02, F94 2.04, F64 2.05, F99 2.05", "Ni25": "F89 1.89, F88 1.92, F86 1.97, F87 2.02, F97 2.03", "F88": "Ni25 1.92, Ni23 1.96"}, "moments_muB": {"cell": -2.0, "sizes on the other Ni": "1.72 to 1.77"}, "gap_eV": {"r²SCAN+rVV10": 1.51, "HSE06-D3(BJ)": 4.19}, "dipole_e_Å": 0.5}, {"state": "Al(CH₃)₃", "formula": "AlC₃H₉", "bonded_neighbours_Å": {"Al1": "C2 1.95, C10 1.95, C6 1.95"}, "bader_charges_e": {"Al1": 2.35, "C10": -0.75}}, {"state": "AlF(CH₃)₂", "formula": "AlC₂H₆F", "bonded_neighbours_Å": {"Al1": "F2 1.66, C3 1.94, C7 1.94"}, "bader_charges_e": {"Al1": 2.41, "F2": -0.89, "C7": -0.77}}]}, "notes_on_the_results": {"doubts": ["In the surface with 2 CH₃ on its Ni atom and 2 F fewer two Ni atoms are only 2.48 Å apart, against 3.05 at the start, so they may have bonded."]}, "run_times": ["r²SCAN+rVV10 relaxation in our DFT code, with the learned potential PET-MAD choosing the steps, 24 runs (105 to 114 atoms): 235 to 1,498 s each on 16 vCPUs (AMD EPYC, AMD EPYC 9755, Intel Xeon).", "r²SCAN+rVV10 single point in our DFT code, with a search for lower electronic states, 24 runs (105 to 114 atoms): 137 to 496 s each on 16 vCPUs (AMD EPYC, AMD EPYC 9755, Intel Xeon, Intel Xeon 6975P-C).", "search for low forms with the learned potential PET-MAD and D3(BJ), 10 runs (105 to 114 atoms): 763 to 3,221 s each on 16 vCPUs (AMD EPYC, Intel Xeon).", "rev-vdW-DF2 single point in our DFT code, with a search for lower electronic states, 5 runs (105 to 114 atoms): 124 to 474 s each on 16 vCPUs (AMD EPYC, AMD EPYC 9755, Intel Xeon).", "RPBE single point in our DFT code, with a search for lower electronic states, 5 runs (105 to 114 atoms): 66 to 247 s each on 16 vCPUs (AMD EPYC 9755, AMD EPYC 9R45, Intel Xeon).", "HSE06-D3(BJ) single point in our DFT code, with a search for lower electronic states, 2 runs (105 to 108 atoms): 355 to 1,352 s each on 16 vCPUs (AMD EPYC, Intel Xeon).", "ωB97M-V single point in our DFT code, with a search for lower electronic states, 2 runs (105 to 108 atoms): 1,122 to 6,798 s each on 16 vCPUs (AMD EPYC, Intel Xeon).", "anneals by molecular dynamics, and relaxations with a learned potential, and not DFT, 4 runs (105 to 114 atoms): 107 to 133 s each on one shared H100.", "HSE06-D3(BJ) single point in our DFT code, with a search for lower electronic states, 3 runs (105 to 114 atoms): 22 to 29 s each on one H100.", "ωB97M-V single point in our DFT code, with a search for lower electronic states, 3 runs (105 to 114 atoms): 47 to 94 s each on one H100.", "search for a molecule's low forms with the learned potential OrbMol-v2, 6 runs (2 to 13 atoms): 12 to 57 s each on 8 vCPUs (AMD EPYC).", "r²SCAN+rVV10 relaxation of a molecule in our DFT code, with the learned potential OrbMol-v2 choosing the steps, 7 runs (2 to 13 atoms): 12 to 233 s each on 16 vCPUs (AMD EPYC).", "r²SCAN+rVV10 single point of a molecule in our DFT code, with a search for lower electronic states, 7 runs (2 to 13 atoms): 32 to 207 s each on 8 vCPUs (AMD EPYC).", "rev-vdW-DF2 single point of a molecule in our DFT code, with a search for lower electronic states, 6 runs (2 to 13 atoms): 18 to 41 s each on 8 vCPUs (AMD EPYC).", "RPBE single point of a molecule in our DFT code, with a search for lower electronic states, 6 runs (2 to 13 atoms): 9 to 34 s each on 8 vCPUs (AMD EPYC).", "HSE06-D3(BJ) single point of a molecule in our DFT code, with a search for lower electronic states, 5 runs (2 to 13 atoms): 19 to 119 s each on 8 vCPUs (AMD EPYC).", "ωB97M-V single point of a molecule in our DFT code, with a search for lower electronic states, 2 runs (2 to 5 atoms): 66 to 72 s each on 8 vCPUs (AMD EPYC).", "a run of our DFT code that needed more memory, 3 runs (9 to 13 atoms): 31 to 163 s each on 8 vCPUs (AMD EPYC).", "ωB97M-V single point of a molecule in our DFT code, with a search for lower electronic states, 4 runs (3 to 13 atoms): 18 to 29 s each on one H200.", "HSE06-D3(BJ) single point of a molecule in our DFT code, with a search for lower electronic states (3 atoms): 16 s on one H200.", "r²SCAN+rVV10 single point of the bulk crystal in our DFT code, with a search for lower electronic states (6 atoms): 13 s on 16 vCPUs (Intel Xeon).", "rev-vdW-DF2 single point of the bulk crystal in our DFT code, with a search for lower electronic states (6 atoms): 5 s on 16 vCPUs (AMD EPYC).", "RPBE single point of the bulk crystal in our DFT code, with a search for lower electronic states (6 atoms): 11 s on 16 vCPUs (AMD EPYC).", "HSE06-D3(BJ) single point of the bulk crystal in our DFT code, with a search for lower electronic states (6 atoms): 12 s on one H100.", "ωB97M-V single point of the bulk crystal in our DFT code, with a search for lower electronic states (6 atoms): 13 s on one H100."]}